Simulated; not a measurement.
{"formula": "Hf4RhZn3", "space_group": "P4/mmm", "property": "plasma frequency and Fermi velocity", "method": {"name": "r²SCAN", "program": "The DFT code and BoltzTraP2 26.3.1", "known_error": "In our tests on 28 metals, its plasma frequencies missed the measured ones by 13% in the median and were mostly too high, most of all in the magnets Fe and FeSn, at 1.7 and 2.6 times the measured."}, "notes": ["BoltzTraP2 interpolated the bands from 900 irreducible k-points. The sums over the Fermi surface are at 300 K, without spin–orbit coupling. The plasma frequency is Drude's, unscreened. All electrons are taken to have one mean free path λ, which isn't calculated. Correlations that make electrons heavier are left out."], "structure": {"cell": {"a": 3.297, "c": 12.907}, "sites": [["Hf", "2g", 0, 0, 0.1218], ["Hf", "2g", 0, 0, 0.3742], ["Rh", "1c", 0.5, 0.5, 0], ["Zn", "1d", 0.5, 0.5, 0.5], ["Zn", "2h", 0.5, 0.5, 0.2488]], "relaxed_in": "r²SCAN", "starting_structure": "a calculated one from the Alexandria database"}, "values": {"plasma_frequency_eV": 3.12, "rms_fermi_velocity_1e5_m_per_s": 4.17, "resistivity_times_mean_free_path_1e-16_ohm_m2": 21.9, "lowest_plasma_frequency_eV": 2.57, "highest_plasma_frequency_eV": 3.37, "resistivity_times_mean_free_path_along_best_axis_1e-16_ohm_m2": 19.6, "resistivity_times_mean_free_path_along_worst_axis_1e-16_ohm_m2": 28.9}, "ground_state": {"method": "r²SCAN", "program": "dft", "energy_above_hull_meV_per_atom": 28, "magnetic_order": "none"}, "notes_on_the_results": {"notes": ["The plasma frequency is 3.37 eV in the ab plane and 2.57 along c, with a root mean square of 3.12. On their own k-mesh, these sums have 0.38 states per eV and atom at the Fermi level.", "The resistivity times λ is 19.6 × 10⁻¹⁶ Ω m² in the ab plane and 28.9 along c, with a harmonic mean of 21.9."]}, "run_times": {"this_property": ["r²SCAN single point with band energies, 2 runs (8 atoms, 288 k-points): 18 s (bands at 70 k-points) and 27 s (bands at 156 k-points) on 4 vCPUs (AMD EPYC).", "r²SCAN single point with band energies, 5 runs (8 atoms, 288 k-points): from 10 s (bands at 320 k-points) to 18 s (bands at 900 k-points) on 16 vCPUs (AMD EPYC), summing to 69 s.", "BoltzTraP2, band interpolation and Boltzmann transport, 4 runs (8 atoms, 6 bands): from 4 s (70 irreducible k-points) to 9 s (900 irreducible k-points) on 4 vCPUs (AMD EPYC), summing to 23 s.", "Together these used 23 vCPU-minutes."]}}